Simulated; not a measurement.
{"film": "amorphous HfSiO₄", "guest": "Mg", "charge": "+2", "method": "Plane-wave PAW DFT in our DFT code, at Γ, in fixed periodic cells with one added atom of the guest. Many starts were proposed by a learned potential, and r²SCAN found every structure here, with a cutoff of 330 eV, coarse grids and a held total spin. Energies are single points at those structures, with a free spin and the program's search for lower electronic states, in r²SCAN, r²SCAN+rVV10 and PBEsol at 570 eV, and in HSE06 and DD-PBE0 at 510 eV. (The cutoffs are smooth, and the program's warnings quote their upper ends, 10% higher.) Another method may prefer another site, spin or path than r²SCAN's. DD-PBE0 is PBE0 with 1/ε∞ of exact exchange, here 0.33. A full shell with a wide gap was tested for a magnetic state only in r²SCAN. There is no spin–orbit coupling, and no thermal or zero-point term. A cell's highest filled and lowest empty Kohn–Sham levels are given where they lie at the guest, shifted for its images, which can put them outside the gap.", "cells": "The film is modelled by 6 periodic cells, with no surface, which were chosen from 8 for a low energy, a wide gap and few dangling bonds. First the learned potential PET-MAD-S 1.6 quenched them from the melt at a median rate of about 70 K/ps, with springs to keep hot anions from pairing. r²SCAN, in an earlier build of our DFT code, then aged each by keeping whichever of over 100 local disturbances lowered it, and r²SCAN+rVV10 relaxed it to zero stress. This record uses 3 of them.", "check_against_measurements": "This film and charge haven't been checked. In the method's main check, which it missed, singly charged ions' barriers in SiO₂ and As₂Se₃ were about a quarter too low. Six looser comparisons were from 56% too low to 31% too high, and four disputed or doubtful measurements were missed by factors of 2 to 9.", "known_errors": "Cells' barriers scatter by a median 21% of their mean. A missed chain leaves a barrier too high, and a missed site too low. Searched twice as hard from another seed, 11 barriers under 2.8 eV moved by a mean of 7% (37% at worst). Higher ones are usually too high: 11 moved by a mean of 12% (39% at worst), mostly downwards. The RPA, at r²SCAN's structures, differed from 113 full shells' barriers by a mean of 4%, and VASP's r²SCAN from 14 barriers by 1%. In cells four times as large, 9 barriers at charge +1 moved by a mean of 1.4%, and 3 other saddles weren't found again. Real films have rarer and deeper traps, and other defects, than a few small cells do.", "film_alone": {"atoms_in_a_cell": {"Hf": 18, "O": 72, "Si": 18}, "density_g_per_cm3": 5.52, "r²SCAN_permittivity_at_Γ_as_a_median_of_three_cells": {"static": 8.7, "optical": 3.03}, "gap_at_Γ_eV": {"r²SCAN": 4.81, "r²SCAN+rVV10": 4.77, "PBEsol": 4.25, "HSE06": 5.96, "DD-PBE0": 7.52}}, "definitions": "A cell's barrier is the highest top on the lowest chain of hops found that takes the guest from its lowest site to a site at least 10 Å away, and counts from the lowest site. The search, in r²SCAN, pulled the guest from the low sites in many directions, ran elastic bands between some of them, converged the saddles that mattered, and relaxed to both sides of each. The other methods were run only at the first site and r²SCAN's one or two highest tops, so they can miss their own highest. It's that atom's own barrier, with no field and no other defect. The charge is the whole cell's, and the barrier has no correction for its images. The film's strain energy is that of its atoms as they stand, with the guest taken away, over the untouched film. Its lasting change compares the last site with the first, each emptied and relaxed. Two of the film's atoms count as bonded up to 0.33 Å over their covalent radii's sum, unless both are Si, Ge, B or P and they share two or more N, O or C neighbours. A bond is listed as broken or made only if their distance also changes by over 0.5 Å, and a metal's contacts with metals, Si or Ge aren't listed.", "this_charge's_mean_energy_over_the_stablest_at_mid-gap_eV": {"r²SCAN": 0.0, "HSE06": 0.0}, "mean_barrier_eV": {"r²SCAN": 1.81, "r²SCAN+rVV10": 1.81, "PBEsol": 1.66, "HSE06": 1.78, "DD-PBE0": 1.79}, "methods_spread_percent_of_r²SCAN's": 8, "methods_agree_on_the_cells'_order": true, "rates": {"about": "log₁₀ of the rate a second of such a move, from each method's mean barrier, with an assumed prefactor of 10¹³ a second, no field, and the film and the charge unchanged. An error of 0.2 eV is 1.5 powers of ten at 400 °C.", "100 °C": {"r²SCAN": -11.4, "r²SCAN+rVV10": -11.4, "PBEsol": -9.4, "HSE06": -11.0, "DD-PBE0": -11.2, "r²SCAN's_slowest_and_fastest_cells": [-17.0, -6.5]}, "400 °C": {"r²SCAN": -0.6, "r²SCAN+rVV10": -0.6, "PBEsol": 0.6, "HSE06": -0.3, "DD-PBE0": -0.4, "r²SCAN's_slowest_and_fastest_cells": [-3.6, 2.2]}}, "by_cell": {"cell 1": {"search": "340 pulls and 15 bands met 103 sites and 26 converged saddles, in 10,910 force calls, of which the last 3,817 gained little or nothing. It had gone on from a lower site that was found after it first ended.", "barrier_eV": {"r²SCAN": 2.22, "r²SCAN+rVV10": 2.25, "PBEsol": 2.04, "HSE06": 2.16, "DD-PBE0": 2.18}, "r²SCAN": {"lowest_site": {"film's_bonds_changed": {"broken": {"Hf–O": 2}, "made": {"Hf–O": 3}}, "neighbours_Å": "O 1.95, O 1.99, O 2.17, O 2.23", "guest's_Bader_charge_e": 1.79, "cell's_moment_μB": 0, "film's_strain_energy_eV": 1.83, "atoms_within_3.6_Å_of_the_guest_xyz": "O 1.43 -1.29 -0.28; O 0.32 1.85 -0.65; O -0.20 0.40 2.12; O -0.62 -0.51 -2.08; Si 2.81 -0.60 -1.04; O 2.24 0.55 -2.08; O -2.91 0.38 -1.29; O -0.32 -2.79 1.55; Si -0.21 3.22 0.08; Si -1.94 0.42 -2.56; Si -1.26 1.71 2.49; Si 1.04 -0.09 3.16; O -0.62 2.90 1.60; O 1.97 -1.30 2.51; O 3.42 -0.07 0.45; Hf 1.62 -2.87 1.07; Hf 0.88 2.00 -2.75; O -1.29 1.88 -2.69; O -3.21 -1.42 0.54; Si -0.52 -1.97 -2.91"}, "highest_top": {"distance_from_the_lowest_site_Å": 9.7, "film's_bonds_changed_since_then": {"broken": {"Hf–O": 2}, "made": {"Hf–O": 2}}, "neighbours_Å": "O 2.03, O 2.04, O 2.17, O 2.21, O 2.31, O 2.61", "guest's_Bader_charge_e": 1.78, "cell's_moment_μB": 0, "film's_strain_energy_eV": 2.63, "atoms_within_3.6_Å_of_the_guest_xyz": "O 1.19 1.59 0.42; O 0.62 -1.77 0.78; O -0.96 -1.57 -1.15; O -1.36 1.41 -1.03; O 0.71 0.40 -2.16; O -0.65 1.49 2.05; Si -0.68 -2.63 0.09; Hf 0.53 2.33 -1.48; Si 0.80 2.22 1.89; Hf -1.51 0.04 -2.76; O -1.87 -2.52 1.13; Si 2.15 -2.35 1.12; Si -2.22 2.72 -0.41"}, "hops": [{"top_eV": 1.2, "neighbours_at_the_top_Å": "O 1.99, O 2.00, O 2.12, O 2.36, O 2.55, O 2.58", "next_site_eV": 0.27, "neighbours_there_Å": "O 2.04, O 2.07, O 2.10, O 2.14, O 2.51", "guest_moves_Å": 5.2, "film's_largest_move_Å": 0.9, "lesser_sites_passed": 2}, {"top_eV": 0.76, "neighbours_at_the_top_Å": "O 2.00, O 2.04, O 2.04, O 2.15", "next_site_eV": 0.24, "neighbours_there_Å": "O 2.02, O 2.03, O 2.11, O 2.16", "guest_moves_Å": 1.8, "film's_largest_move_Å": 0.8}, {"top_eV": 0.88, "neighbours_at_the_top_Å": "O 1.94, O 1.99, O 2.13, O 2.25, O 2.53", "next_site_eV": 0.39, "neighbours_there_Å": "O 2.00, O 2.01, O 2.10, O 2.11, O 2.21", "guest_moves_Å": 2.1, "film's_largest_move_Å": 0.9, "lesser_sites_passed": 1}, {"top_eV": 1.86, "neighbours_at_the_top_Å": "O 2.00, O 2.00, O 2.18", "next_site_eV": 1.15, "neighbours_there_Å": "O 1.93, O 2.00, O 2.00, O 2.10, O 2.13", "guest_moves_Å": 4.1, "film's_largest_move_Å": 0.8, "lesser_sites_passed": 3}, {"top_eV": 2.17, "neighbours_at_the_top_Å": "O 1.94, O 1.97, O 2.56, O 2.64", "next_site_eV": 1.05, "neighbours_there_Å": "O 1.94, O 2.02, O 2.09, O 2.09", "guest_moves_Å": 4.2, "film's_largest_move_Å": 0.6, "lesser_sites_passed": 1}, {"top_eV": 2.22, "neighbours_at_the_top_Å": "O 2.03, O 2.04, O 2.17, O 2.21, O 2.31, O 2.61", "next_site_eV": 1.75, "neighbours_there_Å": "O 2.01, O 2.05, O 2.05, O 2.10, O 2.55", "guest_moves_Å": 3.5, "film's_largest_move_Å": 1.2, "lesser_sites_passed": 2}], "film's_bonds_changed_at_the_end": {"broken": {"Hf–O": 2}, "made": {"Hf–O": 2}}, "lasting_change_in_the_film_eV": 0.06}}, "cell 2": {"search": "278 pulls and 7 bands met 73 sites and 21 converged saddles, in 7,636 force calls, of which the last 3,861 gained little or nothing.", "barrier_eV": {"r²SCAN": 1.44, "r²SCAN+rVV10": 1.44, "PBEsol": 1.32, "HSE06": 1.45, "DD-PBE0": 1.43}, "r²SCAN": {"lowest_site": {"film's_bonds_changed": {"broken": {"Hf–O": 3}, "made": {"Hf–O": 2}}, "neighbours_Å": "O 2.06, O 2.10, O 2.15, O 2.33, O 2.59", "guest's_Bader_charge_e": 1.8, "cell's_moment_μB": 0, "film's_strain_energy_eV": 2.61, "atoms_within_3.6_Å_of_the_guest_xyz": "O -1.22 1.53 -0.63; O -1.74 -0.56 1.03; O 1.65 1.05 -0.89; O 1.45 -1.10 1.46; O -0.25 0.19 -2.57; O -1.32 -2.17 -1.33; Si -1.48 1.27 -2.22; Hf -3.02 1.07 0.29; Si 2.81 1.83 -0.03; Si 0.98 -2.59 2.01; O 3.08 0.95 1.32; Si 3.04 -0.60 1.70"}, "highest_top": {"distance_from_the_lowest_site_Å": 6.0, "film's_bonds_changed_since_then": {"broken": {"Hf–O": 3}, "made": {"Hf–O": 3}}, "neighbours_Å": "O 2.01, O 2.13, O 2.33, O 2.37, O 2.39", "guest's_Bader_charge_e": 1.78, "cell's_moment_μB": 0, "film's_strain_energy_eV": 2.62, "atoms_within_3.6_Å_of_the_guest_xyz": "O -0.96 1.07 -1.41; O -0.83 -1.96 -0.03; O 1.05 -1.32 -1.60; O -2.33 -0.03 0.42; O 2.21 0.57 0.70; Si -2.54 0.89 -0.95; O 1.65 1.26 -1.96; Si -2.24 -1.63 0.72; O 0.39 -0.37 2.85; Hf 2.76 -0.19 -1.03; O -0.13 2.12 2.19; Hf 0.90 -3.04 -0.35; O 1.14 -2.69 1.62; O -0.54 3.33 -0.03; Hf 0.26 2.48 -2.32; Si 0.51 1.15 3.36"}, "hops": [{"top_eV": 1.27, "neighbours_at_the_top_Å": "O 1.89, O 1.95, O 2.54", "next_site_eV": 0.05, "neighbours_there_Å": "O 1.93, O 2.03, O 2.06, O 2.10", "guest_moves_Å": 3.5, "film's_largest_move_Å": 0.7, "lesser_sites_passed": 3}, {"top_eV": 1.43, "neighbours_at_the_top_Å": "O 1.91, O 1.96, O 2.12, O 2.25, O 2.60", "next_site_eV": 0.95, "neighbours_there_Å": "O 2.10, O 2.10, O 2.12, O 2.14, O 2.34", "guest_moves_Å": 5.0, "film's_largest_move_Å": 1.1, "lesser_sites_passed": 3}, {"top_eV": 1.44, "neighbours_at_the_top_Å": "O 2.01, O 2.13, O 2.33, O 2.37, O 2.39", "next_site_eV": 0.69, "neighbours_there_Å": "O 1.95, O 1.96, O 2.06, O 2.12, O 2.31", "guest_moves_Å": 2.1, "film's_largest_move_Å": 1.0, "lesser_sites_passed": 1}, {"top_eV": 0.86, "neighbours_at_the_top_Å": "O 1.91, O 1.92, O 2.00, O 2.59", "next_site_eV": 0.42, "neighbours_there_Å": "O 2.07, O 2.10, O 2.11, O 2.25, O 2.26, O 2.55", "guest_moves_Å": 1.5, "film's_largest_move_Å": 0.8}, {"top_eV": 1.3, "neighbours_at_the_top_Å": "O 1.94, O 2.05, O 2.06", "next_site_eV": 0.23, "neighbours_there_Å": "O 1.99, O 2.10, O 2.20, O 2.21, O 2.40", "guest_moves_Å": 4.2, "film's_largest_move_Å": 0.9, "lesser_sites_passed": 1}, {"top_eV": 1.38, "neighbours_at_the_top_Å": "O 1.99, O 2.01, O 2.03, O 2.65", "next_site_eV": 1.29, "neighbours_there_Å": "O 1.94, O 2.02, O 2.17, O 2.24, O 2.34", "guest_moves_Å": 2.6, "film's_largest_move_Å": 0.7, "lesser_sites_passed": 1}], "film's_bonds_changed_at_the_end": "none", "lasting_change_in_the_film_eV": 0.0}}, "cell 3": {"search": "22 paths that a learned potential proposed, 331 pulls and 14 bands met 75 sites and 49 converged saddles, in 11,916 force calls, of which the last 3,915 gained little or nothing.", "barrier_eV": {"r²SCAN": 1.76, "r²SCAN+rVV10": 1.74, "PBEsol": 1.61, "HSE06": 1.75, "DD-PBE0": 1.76}, "r²SCAN": {"lowest_site": {"film's_bonds_changed": {"broken": {"Hf–O": 1}, "made": {"Hf–O": 1}}, "neighbours_Å": "O 1.96, O 1.99, O 2.02, O 2.19", "guest's_Bader_charge_e": 1.78, "cell's_moment_μB": 0, "film's_strain_energy_eV": 2.62, "atoms_within_3.6_Å_of_the_guest_xyz": "O 1.21 -0.29 -1.52; O 0.96 0.85 1.52; O -0.59 -1.76 0.81; O -1.96 0.91 -0.36; Si -1.82 -1.59 1.89; O -0.74 2.97 0.44; Si -2.16 2.26 0.56; Si 2.84 -0.55 -1.57; O -1.59 -0.45 2.99; O -2.40 -1.63 -1.81; O -1.17 0.99 -3.07; Si 1.89 0.49 2.83; Hf -2.76 0.25 -2.16; Hf 0.44 2.87 1.98; O -3.15 -1.19 1.09"}, "highest_top": {"distance_from_the_lowest_site_Å": 5.9, "film's_bonds_changed_since_then": {"broken": {"Hf–O": 1}, "made": {"Hf–O": 1}}, "neighbours_Å": "O 1.92, O 2.03, O 2.12, O 2.28", "guest's_Bader_charge_e": 1.78, "cell's_moment_μB": 0, "film's_strain_energy_eV": 2.09, "atoms_within_3.6_Å_of_the_guest_xyz": "O 1.58 -1.09 -0.03; O -1.84 0.27 -0.82; O 0.30 -0.04 2.10; O -1.06 1.73 1.05; Si -1.12 0.71 2.36; Si -2.04 1.83 -0.27; O -2.21 -0.37 1.99; Hf 2.24 -0.53 2.15; O 1.17 3.00 -0.45; O 2.69 1.45 1.14; O -0.94 -0.30 -3.12; O -1.25 2.71 -1.34; Si -2.40 -0.31 -2.30; O 2.87 0.44 -2.05"}, "hops": [{"top_eV": 0.47, "neighbours_at_the_top_Å": "O 1.96, O 2.03, O 2.14, O 2.23", "next_site_eV": 0.17, "neighbours_there_Å": "O 2.05, O 2.08, O 2.12, O 2.13", "guest_moves_Å": 2.1, "film's_largest_move_Å": 0.9, "lesser_sites_passed": 1}, {"top_eV": 1.76, "neighbours_at_the_top_Å": "O 1.92, O 2.03, O 2.12, O 2.28", "next_site_eV": 1.0, "neighbours_there_Å": "O 2.03, O 2.07, O 2.19, O 2.22, O 2.29", "guest_moves_Å": 4.9, "film's_largest_move_Å": 1.0, "lesser_sites_passed": 1}, {"top_eV": 1.17, "top_is": "a site with next to no barrier beside it", "neighbours_at_the_top_Å": "O 2.03, O 2.04, O 2.17, O 2.34, O 2.60", "next_site_eV": 0.94, "neighbours_there_Å": "O 2.03, O 2.08, O 2.12, O 2.20, O 2.56", "guest_moves_Å": 0.3, "film's_largest_move_Å": 1.4, "lesser_sites_passed": 1}, {"top_eV": 1.41, "neighbours_at_the_top_Å": "O 1.95, O 2.05, O 2.06, O 2.61", "next_site_eV": 0.62, "neighbours_there_Å": "O 2.02, O 2.03, O 2.05, O 2.14, O 2.26, O 2.56", "guest_moves_Å": 3.1, "film's_largest_move_Å": 0.8, "lesser_sites_passed": 1}, {"top_eV": 1.52, "top_is": "the highest point of a pull or a band, as no saddle converged", "neighbours_at_the_top_Å": "O 1.95, O 1.95, O 2.03, O 2.13, O 2.54", "next_site_eV": 1.35, "neighbours_there_Å": "O 1.93, O 2.01, O 2.02, O 2.21, O 2.31", "guest_moves_Å": 1.1, "film's_largest_move_Å": 1.2}], "film's_bonds_changed_at_the_end": {"broken": {"Hf–O": 3, "Si–O": 1}, "made": {"Hf–O": 2, "Si–O": 1}}, "lasting_change_in_the_film_eV": -0.25}}}, "run_times": ["further relaxations at one charge, in r²SCAN at the searches' cutoff, in our DFT code, 3 runs (109 atoms): 68 to 98 s each on one H100.", "a stretch of the search for hops, in r²SCAN at the searches' cutoff, in our DFT code, 5 runs (109 atoms): 363 to 942 s each on one H100.", "bands that could complete a lower chain, in r²SCAN at the searches' cutoff, in our DFT code, 3 runs (109 atoms): 19 to 57 s each on one H100.", "relaxations of the film with the guest taken out, in r²SCAN at the searches' cutoff, in our DFT code, 4 runs (108 atoms): 293 to 578 s each on 4 vCPUs (AMD EPYC 9755).", "single points in r²SCAN, with the search for lower states, in our DFT code, 12 runs (108 to 109 atoms): 87 to 741 s each on 8 vCPUs (AMD EPYC 9755).", "single points in r²SCAN, then r²SCAN+rVV10, then PBEsol, with the search for lower states, in our DFT code, 8 runs (109 atoms): 151 to 228 s each on 8 vCPUs (AMD EPYC 9755).", "single points in HSE06, then DD-PBE0, with the search for lower states, in our DFT code, 8 runs (109 atoms): 17 to 31 s each on one H100.", "searches for saddles and their ends with a learned potential, and not DFT, 2 runs (109 atoms): 253 to 280 s each on one shared H100.", "saddles from proposed paths, in r²SCAN at the searches' cutoff, in our DFT code (109 atoms): 230 s on one H100."]}